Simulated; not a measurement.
{"film": "amorphous In–Sn–Zn oxide (In:Sn:Zn = 4:1:1)", "defect": "one added H", "series": "Added H atoms in amorphous In–Sn–Zn oxide (In:Sn:Zn = 4:1:1), from site to site", "method": "Plane-wave PAW DFT in our DFT code, at the one k-point (¼, ¼, ¼) and at the film's own fixed lattice. r²SCAN found the structures, with the middle of a smooth cutoff at 330 eV in the searches and then at 540 eV. HSE06, DD-PBE0 and HISS are single points at those structures, at 510 eV. DD-PBE0 has 1/ε∞ = 0.248 of exact exchange, by the film's calculated ε∞, and HISS is a double range-separated hybrid. An even number of electrons was relaxed without spin, and then tested for a lower magnetic state in r²SCAN, but in the hybrids only at saddles with a narrow gap. \"HSE06, relaxed\" is no single point, but has each structure converged again in HSE06. At each charge DFT relaxed starting structures about the site, and for a full shell that stayed there a learned potential proposed more. The lowest form at the site was taken, which needn't be the lowest in the cell. Where hops were searched, it then settled, step by step, into any lower minimum that it reaches with its electrons kept, either over less than 0.2 eV or, if that minimum is no hop away, by a way no higher than its lowest hop. Values are for the settled form unless they say otherwise. H was searched throughout one sphere, of radius 3.5 Å about an O, so its forms lie at different places. At +1 it's a hydroxyl. At −1 it was searched as H⁻ on metal, and separately as a hydroxyl beside two electrons that metals trap within 4.2 Å of the H, and a level takes the lower of those in each method unless it says otherwise. That second search mostly began by drawing two metals together as the O between them made way, or by making room for a lone pair on any Sn, Sb or Ge. It had no learned potential, hops or settling, so how fast its form arises is unknown, and charge 0 wasn't started from it. A formation energy has the Fermi level at the conduction edge, counts O from ½O₂ and H from ½H₂ at rest, and has Kumagai and Oba's correction for a charge's images. A level (q/q′) is the Fermi level at which those charges tie. Levels are counted from the same method's conduction edge in the perfect cell, with its atoms at rest, so a negative one is in the gap and a positive one in the band. That edge is at Γ, from a 2×2×2 mesh. Electrons that spread over more than a quarter of the atoms are the band's, and give no value. Atoms' shares and charges, lengths and harmonic wavenumbers are r²SCAN's. A free energy adds the ideal gas and three modes for each atom that comes or goes, and no other change in the film's vibrations or edges. To see whether the glass itself had relaxed, each full shell's form was undone, with any missing O put back in the best of up to 25 holes. A form one hop away wasn't, and may include such a gain. It's the end of one of the lowest few hops, and others may end lower. A metal counts as bonded to O and to H within 2.65 and 2.45 Å for In, 2.6 and 2.35 Å for Sn and 2.5 and 2.25 Å for Zn. A bond to O is broken or made if it passes that by 0.15 Å on both sides. Coordinates are in Å from the O, the vacant site, the H or the middle of two H.", "film's_making": "The film is modelled by 6 cubic and periodic cells of 150 atoms, with no surface and no hydrogen of their own. They're fully oxidised (In at +3, Sn at +4, Zn at +2), so no cation dopes them, and they have no carriers. A learned potential cooled each from a melt, at 30 K/ps from 1,900 to 700 K, at no pressure. Its cations began mixed at random, and cells so small can't show whether they would separate. r²SCAN relaxed the cells to zero pressure, though a cube keeps a shear stress, mostly of 1 to 2 GPa, and aged them: it put a vacancy (neutral, and +2) or a proton at each O, or a hydride beside each metal atom, relaxed, undid that and relaxed again, and kept forms that were over 0.04 eV lower with no O–O or metal–metal bond. A wider search can still find lower ones. A sputtered or ALD film isn't made so, and its structure may differ.", "known_errors": "A random sample of defects was repeated, across some tens of amorphous oxides of In or Sn with various other cations. At the same structures, 34 r²SCAN levels differed in VASP by 0.03 eV, and 70 formation energies by 0.05 (root mean squares; 2 and 4% of the gap). From each method's conduction edge, 136 levels lay on average 0.53 eV higher in r²SCAN than in the RPA with G₀W₀'s edge, and 0.38 higher in HSE06 (20 and 14% of G₀W₀'s gap). DD-PBE0's and HISS's differed from the RPA's by 2 and 4% of it (root mean squares), though their gaps are 19 and 23% wider. None of those was a one-electron level, or that of a hydroxyl's own search. At 16 sites in ten oxides with other cations than In, Ga and Zn, about 50% more starts were added to r²SCAN's search for a hydroxyl at −1. Fourteen kept their energy within 0.05 eV. One came out 0.09 eV higher, and one 0.74 lower, which lowers its level by about a third of r²SCAN's gap. The following tests are of the same methods in amorphous In–Ga–Zn oxides. At 34 sites r²SCAN's search was repeated with twice the effort and another seed. Of their 60 forms, 49 kept their energy within 0.05 eV. Seven came out lower, by up to 0.4 eV (about 30% of r²SCAN's gap), and four higher, by up to 0.75. Forms in five compositions were relaxed again in cells eight times as large, in r²SCAN at the lower cutoff and with no new search. Some bare vacancies then gave their electrons to the band, and fell by 0.4 to 1.5 eV (30% of r²SCAN's gap or more), so the small cell can hold forms that a film wouldn't. They were all three neutral ones whose filled level lay within 0.3 eV of the conduction edge, three of 13 from there to 0.7, and seven of nine at +1 within 0.6, but none of 13 deeper forms. With electrons kept at the defect, 39 levels moved by 0.05 eV (root mean square; 4% of that gap), and 81 formation energies by 0.06, but 20 others, in which more than five atoms move over 0.5 Å, by 0.18 (15%). Those tests were made before the hydroxyl was searched at −1. With about twice the starts its energy stayed within 0.05 eV at 17 of 24 sites, fell at six, by up to 0.3 eV (about 25% of r²SCAN's gap), and rose at one, by 0.4. A site then also starts from the whole cell's other minima, which lowered about one in eight, by a median of 0.3 eV and up to 1.2. Others may be missed by as much. In cells eight times as large, 20 forms with two electrons trapped beside one H were relaxed again too. Five of the nine whose filled level lay over r²SCAN's conduction edge or within 0.3 eV of it gave them to the band, but none of 11 deeper ones. With their electrons kept, their levels moved by 0.05 eV (root mean square; 3% of r²SCAN's gap). With the hydroxyl, 13 r²SCAN levels differed in VASP by 0.02 eV (2% of the gap), and 11 lay on average 0.57 eV over the RPA's, HSE06's 0.36 over, DD-PBE0's 0.04 under and HISS's 0.06 over (19, 12, 1 and 2% of G₀W₀'s gap). The correction for images puts its whole charge at the H, which by a model of two point charges lowers its level by about 0.02 eV.", "lab_check": "Nothing that this method gives for defects in this film has been checked against measurements. Against six measured amorphous oxides with Sn or Mg, HSE06's gaps were on average 31% too narrow, and HISS's and DD-PBE0's 12 and 15% off (root mean squares). What follows is of the same method in oxides of In, Ga and Zn alone. We found no measured thermodynamic level or formation energy of this defect in an amorphous film, so those and their trends with composition are unchecked. r²SCAN and HSE06 make H a shallow donor in crystalline ZnO, In₂O₃ and β-Ga₂O₃, as H or muonium is observed to be, while DD-PBE0 and HISS put its (+1/−1) level 0.3 eV under β-Ga₂O₃'s conduction edge. In dense amorphous InGaZnO₄ each method makes the lowest H⁺ stabler than the lowest H⁻ up to the conduction edge, in all eight cells, and in HSE06 no neutral atom was stable at any of 58 sites, as measured carriers and muons imply. A hydroxyl beside two trapped electrons, which was searched after that check, is stabler than the cell's lowest H⁺ at the edge in one of them in DD-PBE0 and HISS, and in none in r²SCAN or HSE06. With no bar set, H⁻'s filled level there (at the 50 or so sites where it stood out from the valence band) was on average 27% shallower in HSE06 than a measured state that grows with H but may be OH's, and 3 to 6% deeper in HISS and DD-PBE0. Five of hydrogen's harmonic wavenumbers in crystalline ZnO and In₂O₃ were 5.3% from measured ones in r²SCAN (root mean square, with the stretches' anharmonicity taken out), which just misses our bar of 5%. HSE06's gap of amorphous InGaZnO₄ is 21% under measured ones, and DD-PBE0's and HISS's are 8 to 9% over.", "cell": {"atoms": "In40 Sn10 Zn10 O90", "side_Å": 12.62, "film's_density_g/cm³": 6.72}, "site": "cell 5, site 115, an O that was chosen at random, apart from its cell's others", "cell's_gap_eV": {"r²SCAN": 1.11, "HSE06": 2.09, "DD-PBE0": 2.77, "HISS": 3.01, "HSE06, relaxed": 2.17}, "calculated_static_permittivity_in_the_correction": 15.4, "charges": [{"charge": "+1", "starting_structures": "57, of which 19 went to another place or bonding", "hydrogen_is": "a hydroxyl", "hydrogen": [{"nearest_O_Å": 0.992, "next_O_Å": 1.75, "between_those_O_Å": 2.7, "nearest_O's_metals": "Zn at 2.03 Å (4 O), In at 2.18 Å (6 O), Sn at 2.23 Å (6 O)", "Bader_charge_e": 0.64}], "from_the_chosen_site_Å": 3.07, "film's_change": {"furthest_move": "O by 0.49 Å", "bonds_broken": "1 In–O"}, "atoms_within_3.5_Å_xyz": "H 0.00 0.00 0.00; O -0.80 0.01 0.58; O 0.96 0.02 -1.46; Zn -2.44 0.54 -0.49; In -1.25 -1.86 1.59; In -0.13 1.51 -2.36; Sn -1.13 1.39 2.30; O 2.23 1.73 0.90; O -0.41 2.77 1.00; In 2.83 0.88 -0.94; O 0.72 -2.37 2.12; O -1.95 2.12 -1.55; O -1.33 -3.21 0.10", "H's_wavenumbers_cm⁻¹": [3198, 1020, 906], "formation_energy_eV": {"r²SCAN": -1.41, "HSE06": -1.24, "DD-PBE0": -0.95, "HISS": -0.9, "HSE06, relaxed": -1.2}, "of_which_the_images'_correction_in_r²SCAN_eV": 0.09, "to_add_for_a_free_energy_eV": {"for its H, against 0.05 bar of H₂": {"100 °C": 0.44}}}, {"charge": "0", "searched_without": "any start from the hydroxyl beside trapped electrons, which with one electron may be a form too, and the lowest", "starting_structures": "2, of which 2 gave electrons to the conduction band", "no_form": "r²SCAN found none here, and the hybrids weren't tried."}, {"charge": "−1", "searched_as": "H⁻ on metal", "starting_structures": "45, of which 11 went to another place or bonding and 12 gave electrons to the conduction band", "hydrogen_is": "H on metal", "hydrogen": [{"nearest_O_Å": 2.227, "its_metals": "In at 1.84 Å (4 O), In at 1.91 Å (5 O)", "Bader_charge_e": -0.39}], "from_the_chosen_site_Å": 2.69, "film's_change": {"furthest_move": "O by 0.42 Å"}, "atoms_within_3.5_Å_xyz": "H 0.00 0.00 0.00; In -1.18 -0.44 -1.34; In 1.32 -1.38 0.03; O 0.96 -0.41 1.97; O -0.24 1.39 -1.86; O -0.39 -2.31 -0.83; O 0.59 2.41 1.04; O -1.81 0.73 1.92; O 2.65 0.10 -1.00; Sn -0.02 1.37 2.63; In 2.35 2.10 -0.27; In -0.61 3.05 -0.67; O -3.18 -0.03 -0.80; O -2.19 -2.03 1.56", "H's_wavenumbers_cm⁻¹": [1526, 1190, 568], "highest_filled_Kohn–Sham_level_with_over_8%_on_H,_where_near_or_over_the_valence_edge_eV": {"r²SCAN": -0.61, "HSE06": -1.35, "DD-PBE0": -2.01, "HISS": -2.07, "HSE06, relaxed": -1.41}, "formation_energy_eV": {"r²SCAN": 1.95, "HSE06": 1.86, "DD-PBE0": 1.56, "HISS": 1.54, "HSE06, relaxed": 1.82}, "of_which_the_images'_correction_in_r²SCAN_eV": 0.08, "a_lower_form_one_hop_away": {"hop": "H moves among the metals", "barrier_in_r²SCAN_eV": 0.42, "formation_energy_eV": {"r²SCAN": 1.4, "HSE06": 1.25, "DD-PBE0": 0.95, "HISS": 0.81, "HSE06, relaxed": 1.22}}, "to_add_for_a_free_energy_eV": {"for its H, against 0.05 bar of H₂": {"100 °C": 0.32, "250 °C": 0.44}}}, {"charge": "−1", "searched_as": "a hydroxyl beside two trapped electrons", "starting_structures": "123, of which 91 gave electrons to the conduction band, 8 went to another place or bonding and 1 trapped their charge elsewhere in the film", "hydrogen_is": "a hydroxyl", "hydrogen": [{"nearest_O_Å": 0.998, "next_O_Å": 1.64, "between_those_O_Å": 2.57, "nearest_O's_metals": "In at 2.18 Å (5 O), In at 2.19 Å (5 O)", "Bader_charge_e": 0.62}], "trapped_electrons": {"of_the_highest_filled_level": "Sn with 3 O has 28% (and gains 1.08 e)"}, "from_the_chosen_site_Å": 2.22, "film's_change": {"furthest_move": "O by 2.31 Å", "move_over_0.5_Å": "17 O, 1 Sn, 2 Zn and 5 In", "bonds_broken": "6 In–O and 4 Sn–O", "bonds_made": "10 In–O and 1 Sn–O"}, "atoms_within_3.5_Å_xyz": "H 0.00 0.00 0.00; O -0.38 0.34 -0.86; O 0.85 -1.09 0.89; O -1.81 0.43 1.75; In -1.63 -1.36 -1.43; In -0.68 2.50 -0.80; In 1.52 -2.12 -0.80; Sn -0.26 1.85 2.21; In 2.48 1.36 -1.42; O -0.30 -2.88 -1.39; Sn 1.18 -1.45 2.77; O -2.28 -2.32 0.90; O 2.78 -0.73 -1.85; O 1.36 0.70 3.08; O 1.32 3.00 -1.07", "H's_wavenumbers_cm⁻¹": [3064, 1180, 850], "trapped_electrons'_Kohn–Sham_level_eV": {"r²SCAN": -0.8, "HSE06": -1.45, "DD-PBE0": -2.1, "HISS": -2.1, "HSE06, relaxed": -1.5}, "formation_energy_eV": {"r²SCAN": 0.0, "HSE06": -0.08, "DD-PBE0": -0.39, "HISS": -0.45, "HSE06, relaxed": -0.13}, "of_which_the_images'_correction_in_r²SCAN_eV": 0.07, "relaxed_at_+1,_in_r²SCAN_at_the_lower_cutoff": {"over_the_form_given_at_+1_eV": 1.03, "film's_furthest_atom_from_its_first_place_Å": 2.69}}], "level_(+1/−1)_from_the_conduction_edge_eV": {"r²SCAN": 0.71, "HSE06": 0.58, "DD-PBE0": 0.28, "HISS": 0.23, "HSE06, relaxed": 0.54}, "that_level_with_each_form_at_−1_eV": {"searched as H⁻ on metal": {"r²SCAN": 1.68, "HSE06": 1.55, "DD-PBE0": 1.25, "HISS": 1.22, "HSE06, relaxed": 1.51}, "searched as a hydroxyl beside two trapped electrons": {"r²SCAN": 0.71, "HSE06": 0.58, "DD-PBE0": 0.28, "HISS": 0.23, "HSE06, relaxed": 0.54}}, "that_level_with_the_lower_forms_one_hop_away_eV": {"r²SCAN": 0.71, "HSE06": 0.58, "DD-PBE0": 0.28, "HISS": 0.23, "HSE06, relaxed": 0.54}, "stable_charge_at_the_conduction_edge,_before_any_hop": {"r²SCAN": "+1", "HSE06": "+1", "DD-PBE0": "+1", "HISS": "+1", "HSE06, relaxed": "+1"}, "those_methods_agree_on_it": true, "notes": ["In the second form at −1, the film doesn't go back once the defect is undone, but in r²SCAN stays 0.84 eV over where it began."], "note_on_the_runs": "A run of rough relaxations has up to four, with the time of all and the steps of the longest.", "run_times": ["rough r²SCAN relaxations of a search, in our DFT code, 65 runs (150 to 151 atoms): 57 to 2,136 s each on 4 vCPUs (AMD EPYC, AMD EPYC 9755, Intel Xeon).", "relaxations with a learned potential, and not DFT, 2 runs (151 atoms): 7 to 10 s each on one shared H100.", "r²SCAN relaxation and single point, in our DFT code, 5 runs (150 to 151 atoms): 159 to 193 s each on 8 vCPUs (AMD EPYC, AMD EPYC 9755).", "single points in HSE06, DD-PBE0, HISS, with the search for lower states, in our DFT code, 4 runs (150 to 151 atoms): 35 to 103 s each on one H100.", "HSE06 relaxation and single point, in our DFT code, 4 runs (150 to 151 atoms): 20 to 22 s each on one H100.", "r²SCAN force constants by finite differences, in our DFT code, 3 runs (151 atoms): 234 to 814 s each on 8 vCPUs (AMD EPYC 9755, Intel Xeon).", "the molecule H₂ in each method, in our DFT code (2 atoms): 56 s on one H200.", "single points in r²SCAN, HSE06, DD-PBE0, HISS, with the search for lower states, in our DFT code (150 atoms): 2,182 s on 32 vCPUs (AMD EPYC).", "single points in HSE06, with the search for lower states, in our DFT code (150 atoms): 34 s on one H100."]}